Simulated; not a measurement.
{"formula": "NiTeSe", "space_group": "P3m1", "property": "one free layer's structure and bands, and the energy to peel it off the crystal", "method": {"name": "r²SCAN+rVV10", "program": "dft", "known_error": "In our tests its exfoliation energies lay within the wide scatter of measurements for three crystals and 35% under the one measurement for a fourth, and of gapless layers only graphene has been compared, whose work function it put 0.3 eV too low."}, "notes": ["Energies are for each Å² that the layer has in the crystal.", "The layer is polar, so its work functions are for its lower face and then its upper one, by the heights in its structure.", "The layer's values leave out spin–orbit coupling.", "The shortest contact between the crystal's layers is Te–Se.", "The layer was relaxed with about 14 Å of vacuum between its images, keeping its symmetry, and wasn't tested for distortions or unstable vibrations. Its cell is converged to about 0.3% by its stress, with any steps made between relaxations in fixed cells.", "The space group and the ground state are the bulk crystal's, as are the sizes of the errors in the later notes, though their warnings about the method hold for the layer too."], "structure": {"free_layer": {"layer_group_in_its_standard_setting": "p3m1", "cell": {"a": 3.607, "b": 3.607, "gamma": 120.0}, "columns": ["element", "x", "y", "height_Å"], "atoms": [["Ni", 0.0, 0.0, -0.097], ["Te", 0.6667, 0.3333, 1.313], ["Se", 0.3333, 0.6667, -1.313]], "relaxed_in": "r²SCAN+rVV10"}, "bulk_crystal": {"cell": {"a": 3.704, "c": 5.085}, "sites": [["Ni", "1a", 0, 0, 0], ["Te", "1b", "1/3", "2/3", 0.2672], ["Se", "1c", "2/3", "1/3", 0.772]], "relaxed_in": "r²SCAN+rVV10", "starting_structure": "a calculated one from the Materials Project"}}, "values": {"exfoliation_energy_meV_per_Å2": 38.8, "exfoliation_energy_meV_per_atom": 154, "layer_band_gap_eV": 0.0, "layer_states_at_fermi_level_per_eV_per_atom": 0.57, "layer_work_function_eV": [5.35, 4.48], "layer_step_in_vacuum_level_eV": 0.87, "layer_magnetic_order": "none", "layer_thickness_between_outermost_nuclei_Å": 2.63, "layer_strain_when_freed_percent": -2.6, "layer_spacing_in_the_crystal_Å": 5.09, "shortest_contact_between_layers_Å": 3.34}, "ground_state": {"method": "r²SCAN+rVV10", "program": "dft", "energy_above_hull_meV_per_atom": 7, "magnetic_order": "none"}, "run_times": {"this_property": ["r²SCAN+rVV10 single point, 9 runs (3 atoms): from 9 s (225 k-points, cell with vacuum) to 59 s (2,925 k-points) on 4 vCPUs (AMD EPYC), summing to 4.6 min.", "r²SCAN+rVV10 single point (3 atoms, 2,925 k-points): 26 s on 16 vCPUs (AMD EPYC).", "r²SCAN+rVV10 relaxation in a fixed cell, 5 runs (3 atoms, 225 k-points, cell with vacuum): from 14 s (4 steps) to 17 s (5 steps) on 4 vCPUs (AMD EPYC), summing to 79 s.", "r²SCAN+rVV10 single point with band energies (3 atoms, 225 k-points, bands at 138 k-points, cell with vacuum): 18 s on 4 vCPUs (AMD EPYC).", "Together these used 32 vCPU-minutes."]}}